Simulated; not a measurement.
{"formula": "CsCo2P6O18", "space_group": "C2/m", "property": "electric field gradients and quadrupole couplings", "method": {"name": "r²SCAN+U (U = 2.3 eV on Co)", "program": "dft", "known_error": "In our tests on 74 crystals, none a known magnet or with a U, 83 quadrupole couplings lay typically 10% from the measured ones, but small ones can be far off, and in four salts with nearly degenerate d orbitals Fe's Mössbauer splittings were mostly 1.6 to 3 times too large."}, "notes": ["The gradients are for atoms at rest. Vzz is the tensor's principal value of largest size. A coupling is the size of eQVzz/h, for the isotope's tabulated quadrupole moment Q (Stone, IAEA, INDC(NDS)-0833, 2021). A site's number counts its element's sites in the structure's order.", "The gradients are those of the magnetic state, whose order, uneven filling of the orbitals or slight distortion can give a site a gradient or an asymmetry that the structure's symmetry forbids. Where it makes a site's atoms differ, the largest is given. An NQR line leaves out the hyperfine field of that order, which would split it.", "The remaining notes are on the crystal's structure and ground state.", "r²SCAN+U can choose the wrong magnetic order, or give one to a crystal that really has none."], "caution": "Some of these results are doubtful; see the notes after them.", "structure": {"cell": {"a": 12.808, "b": 12.694, "c": 5.1, "beta": 110.95}, "sites": [["Cs", "2a", 0, 0, 0], ["Co", "4f", 0.25, 0.25, 0.5], ["P", "4h", 0, 0.2524, 0.5], ["P", "8j", 0.1664, 0.3815, 0.9323], ["O", "4i", 0.3644, 0, 0.1614], ["O", "8j", 0.0486, 0.3294, 0.7613], ["O", "8j", 0.0925, 0.1915, 0.458], ["O", "8j", 0.1869, 0.3704, 0.2372], ["O", "8j", 0.2449, 0.1552, 0.1736]], "relaxed_in": "r²SCAN+U (U = 2.3 eV on Co)", "starting_structure": "a guess, made by putting other elements into another crystal's structure, and relaxing or resizing it with learned potentials"}, "values": {"sites": {"Cs": {"Vzz_1e21_V_per_m2": 7.99, "asymmetry": 0.19, "isotope": "133Cs", "quadrupole_coupling_size_MHz": 0.663, "highest_NQR_line_MHz": 0.141}, "Co": {"Vzz_1e21_V_per_m2": 10.9, "asymmetry": 0.92, "Vzz_axis": "at 31° to its shortest bond (to O)", "isotope": "59Co", "quadrupole_coupling_size_MHz": 110, "highest_NQR_line_MHz": 21.5}, "P1": {"Vzz_1e21_V_per_m2": -7.6, "asymmetry": 0.42}, "P2": {"Vzz_1e21_V_per_m2": -7.02, "asymmetry": 0.5}, "O1": {"Vzz_1e21_V_per_m2": 14.3, "asymmetry": 0.3, "isotope": "17O", "quadrupole_coupling_size_MHz": 8.86, "highest_NQR_line_MHz": 2.61}, "O2": {"Vzz_1e21_V_per_m2": 13.8, "asymmetry": 0.27, "isotope": "17O", "quadrupole_coupling_size_MHz": 8.56, "highest_NQR_line_MHz": 2.53}, "O3": {"Vzz_1e21_V_per_m2": 8.23, "asymmetry": 0.36, "isotope": "17O", "quadrupole_coupling_size_MHz": 5.1, "highest_NQR_line_MHz": 1.49}, "O4": {"Vzz_1e21_V_per_m2": 8.91, "asymmetry": 0.31, "isotope": "17O", "quadrupole_coupling_size_MHz": 5.52, "highest_NQR_line_MHz": 1.62}, "O5": {"Vzz_1e21_V_per_m2": 8.68, "asymmetry": 0.33, "isotope": "17O", "quadrupole_coupling_size_MHz": 5.37, "highest_NQR_line_MHz": 1.58}}}, "ground_state": {"method": "r²SCAN+U", "program": "dft", "energy_above_hull_meV_per_atom": 0, "magnetic_order": "antiferromagnetic", "kind_of_order_is_decided_in_this_method": false}, "notes_on_the_results": {"notes": ["By Löwdin's projections, Co's d orbitals hold 6.96 electrons, and dxy + dx²−y² − (dxz + dyz)/2 − dz² is +0.43, with z along the axis of Vzz. These counts move charge from anions to cations, so they compare only between sites with like neighbours, and to about 0.03 electron. A positive imbalance makes Vzz more positive, but uneven p orbitals, which aren't counted, often outweigh it.", "At Cs, P1, P2, O1, O2, O3, O4 and O5, a coarser mesh of k-points may change the gradient by up to a quarter, or by 0.04 × 10²¹ V/m² where it is small.", "Where the asymmetry is near 1, Vzz's sign and axis say little.", "The remaining notes are on the crystal's structure and ground state.", "The electrons with a U may settle in several states, and this is the lowest that a search found in this cell.", "The ground state's Fermi level lies about 0.2 eV above a gap of about 1.0 eV, with 1 electron between them for every 27 atoms, and about 0.1 eV below a gap of about 2.2 eV, with 1 hole between them for every 27 atoms. A functional without exact exchange, or a high symmetry, can spread out a carrier that the real crystal traps.", "The crystal comes out as a metal with its U, which suits insulators: a U favours moments, and an order of charges or orbitals that would open a gap can be missed."]}, "run_times": {"this_property": ["r²SCAN+U single point with electric field gradients, 2 runs (27 atoms, spin-polarised): 3.1 min (160 k-points) and 7.4 min (288 k-points) on 16 vCPUs (Intel Xeon).", "r²SCAN+U single point (27 atoms, 256 k-points, spin-polarised): 5.9 min on 16 vCPUs (Intel Xeon).", "Together these used 4.4 vCPU-hours."]}}